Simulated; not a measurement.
{"formula": "Ni3Ir", "space_group": "Imm2", "property": "magnetic moments under pressure", "method": {"name": "r²SCAN, from cells of slightly less and more volume with the shape and atoms relaxed, at 0 K", "program": "dft", "known_error": "In our tests of r²SCAN on three strongly magnetic metals, the net moment's fall with pressure was within 12% of the measured one in two of them, but three times too small in YFe₂, and in 29 crystals whose d ln m/d ln V was 1 or more, another meta-GGA found no magnetic order in half, and typically differed by a factor of two in the rest."}, "notes": ["The values leave out spin–orbit coupling.", "The remaining notes are on the crystal's structure and ground state.", "r²SCAN can give a metal moments that are too large, or that the real one lacks, and can choose the wrong order."], "caution": "Some of these results are doubtful; see the notes after them.", "structure": {"cell": {"a": 2.59, "b": 8.237, "c": 4.368}, "sites": [["Ni", "2a", 0, 0, 0], ["Ni", "4d", 0, 0.2517, 0.3409], ["Ir", "2b", 0, 0.5, 0.9973]], "relaxed_in": "r²SCAN", "starting_structure": "a calculated one from the Alexandria database"}, "values": {"log_moment_slope_with_log_volume": 1.49, "hydrostatic_bulk_modulus_GPa": 246}, "ground_state": {"method": "r²SCAN", "program": "dft", "energy_above_hull_meV_per_atom": 48, "magnetic_order": "ferromagnetic"}, "notes_on_the_results": {"notes": ["With 2% less and more volume (steps of 0.02 in ln V), and the shape and atoms relaxed, in the same magnetic order, the pressure changes by +5.18 and −4.66 GPa, which is a bulk modulus of 246 GPa. Each 1% of volume changes a by 0.27%, b by 0.37% and c by 0.36%.", "The integral of the spin density's size, which is 0.77 μB per atom, changes by −2.77% when squeezed and by +3.20% when stretched, so d ln m/d ln V is 1.49. The net moment changes by −0.063 and +0.075 μB per formula unit.", "Its elastic constants didn't settle whether the structure is mechanically stable, and these results are for it with its symmetry kept.", "The remaining notes are on the crystal's structure and ground state.", "Another structure of this formula, one from Alexandria in space group Pnma, lies 34 meV per atom below the crystal."]}, "run_times": {"this_property": ["r²SCAN relaxation in a fixed cell, 8 runs (4 atoms, 5,184 k-points, spin-polarised): from 34 s (2 steps) to 1.8 min (3 steps) on 16 vCPUs, summing to 7.0 min."]}}